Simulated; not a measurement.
{"formula": "Li2ZrF6", "space_group": "P-31m", "property": "the optical frequencies, with the atoms that move in each", "method": {"name": "lattice dynamics at Γ, starting from the crystal as relaxed in PBE+D3", "program": "our DFT code", "run_in": "PBE+D3", "as_run": ["Our DFT code calculated the vibrations at Γ by perturbation theory in PBE+D3, for the relaxed crystal."], "in_general": "The harmonic frequencies at the zone centre of the primitive cell are calculated in the ground state's own method and magnetic order, for a metal or an insulator. They leave out the longitudinal shift, anharmonicity and the rest of the zone, so they can't show that a crystal is stable. Against 15 or more crystals' measurements, r²SCAN's and HSE06's highest frequency was typically 2 or 3% off, more if soft. Our DFT code gives the force constants, or VASP the forces on displaced atoms, from which our own scripts take them. The scripts impose the crystal's symmetry and the acoustic sum rule, and find the modes."}, "notes": ["Our DFT code calculated the vibrations at Γ by perturbation theory in PBE+D3, for the relaxed crystal."], "structure": {"cell": {"a": 4.996, "c": 4.665}, "sites": [["Li", "2c", "1/3", "2/3", 0], ["Zr", "1b", 0, 0, 0.5], ["F", "6k", 0.3289, 0, 0.2441]], "relaxed_in": "PBE+D3", "starting_structure": "a measured one from the Crystallography Open Database"}, "values": {"lowest_optical_vibration_at_Γ_in_cm⁻¹": 164, "highest_vibration_at_Γ_without_the_longitudinal_shift_in_cm⁻¹": 565}, "notes_on_the_results": {"notes": ["Optical vibrations at Γ in cm⁻¹, each with the element that has the largest share of its kinetic energy: 164 (68% F), 165 (×2, 100% F), 175 (×2, 76% F), 200 (87% F), 233 (×2, 93% F), 242 (×2, 100% F), 255 (87% Li), 264 (100% F), 293 (×2, 91% Li), 295 (100% F), 313 (74% Li), 365 (×2, 88% Li), 437 (×2, 71% F), 467 (×2, 88% F), 481 (54% F), 565 (100% F). In a polar crystal these are the transverse frequencies.", "Each element's frequency in cm⁻¹, if one of its atoms moved in every primitive cell, all in step, with the other atoms held, as a root mean square over sites and directions: Li 323, Zr 258 and F 308. The root mean square of all the frequencies at Γ, with the three acoustic ones as zero, is 306 cm⁻¹."]}, "run_times": {"this_calculation": ["Our DFT code, PBE+D3 DFPT Γ-point phonons with their ground state (9 atoms, 96 k-points): 15 s on 4 vCPUs (AMD EPYC)."]}}